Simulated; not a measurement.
{"formula": "CuSO4·5H2O", "space_group": "P-1", "property": "relaxed structure and ground state", "method": {"name": "revPBE+D3", "program": "dft", "in_general": "The crystal is relaxed with density functional theory in a plane-wave PAW code, using revPBE+D3, with spin. That is revPBE, a GGA functional, with the D3(BJ) correction for dispersion forces. DFT starts from a learned potential's guess (PET-MAD or PET-OMat) where that lies near the starting structure, and from the starting structure too where the guess goes far. A few collinear magnetic orders are tried wherever a moment survives, and the relaxation keeps the starting symmetry unless such an order lowers it. All this is at 0 K, for perfectly ordered crystals, without zero-point energy, spin–orbit coupling or a Hubbard U."}, "values": {"volume_Å3_per_atom": 8.68, "density_g_per_cm3": 2.27, "formation_energy_eV_per_atom": -0.987, "band_gap_eV": 0.95, "least_direct_gap_eV": 0.97, "magnetic_order": "ferromagnetic", "net_spin_moment_μB_per_formula_unit": 1.0, "largest_atomic_spin_moment_μB": 0.7}, "structure": {"cell": {"a": 5.99, "b": 6.022, "c": 10.822, "alpha": 77.84, "beta": 82.46, "gamma": 73.4}, "sites": [["Cu", "1a", 0, 0, 0], ["Cu", "1g", 0, 0.5, 0.5], ["H", "2i", 0.0607, 0.2079, 0.7039], ["H", "2i", 0.1277, 0.305, 0.094], ["H", "2i", 0.1531, 0.6436, 0.8806], ["H", "2i", 0.2376, 0.7814, 0.5111], ["H", "2i", 0.2405, 0.6097, 0.6458], ["H", "2i", 0.3199, 0.8811, 0.3096], ["H", "2i", 0.3147, 0.177, 0.6278], ["H", "2i", 0.3521, 0.084, 0.3709], ["H", "2i", 0.3317, 0.191, 0.8719], ["H", "2i", 0.4226, 0.9032, 0.8872], ["S", "2i", 0.3905, 0.4973, 0.2165], ["O", "2i", 0.0137, 0.7267, 0.9298], ["O", "2i", 0.1415, 0.6963, 0.5758], ["O", "2i", 0.1436, 0.2083, 0.6193], ["O", "2i", 0.2239, 0.7373, 0.1914], ["O", "2i", 0.2848, 0.0417, 0.8912], ["O", "2i", 0.3458, 0.378, 0.3492], ["O", "2i", 0.3732, 0.3511, 0.1236], ["O", "2i", 0.3875, 0.9099, 0.3808], ["O", "2i", 0.363, 0.4732, 0.7986]], "relaxed_in": "revPBE+D3", "starting_structure": "a calculated one from the Materials Project", "before_relaxation": {"space_group": "P-1", "cell": {"a": 5.971, "b": 6.057, "c": 10.837, "alpha": 77.61, "beta": 82.36, "gamma": 72.98}, "sites": [["Cu", "1a", 0, 0, 0], ["Cu", "1g", 0, 0.5, 0.5], ["H", "2i", 0.0646, 0.2029, 0.7028], ["H", "2i", 0.1204, 0.3038, 0.0991], ["H", "2i", 0.1644, 0.6391, 0.8808], ["H", "2i", 0.2358, 0.7827, 0.5094], ["H", "2i", 0.2543, 0.6005, 0.6419], ["H", "2i", 0.3062, 0.9056, 0.3048], ["H", "2i", 0.3226, 0.1673, 0.6273], ["H", "2i", 0.3368, 0.1042, 0.3695], ["H", "2i", 0.3431, 0.1832, 0.8766], ["H", "2i", 0.4307, 0.8949, 0.8927], ["S", "2i", 0.3771, 0.5081, 0.215], ["O", "2i", 0.0192, 0.7419, 0.9169], ["O", "2i", 0.1484, 0.6884, 0.5745], ["O", "2i", 0.1497, 0.2063, 0.6179], ["O", "2i", 0.2046, 0.7436, 0.1898], ["O", "2i", 0.2965, 0.0344, 0.9039], ["O", "2i", 0.3361, 0.3913, 0.3482], ["O", "2i", 0.3619, 0.3593, 0.1246], ["O", "2i", 0.3739, 0.93, 0.3772], ["O", "2i", 0.3785, 0.4588, 0.8023]]}}, "measured": ["Measured at an unlisted temperature: a = 5.986 Å, b = 6.141 Å, c = 10.736 Å, α = 77.33°, β = 82.27° and γ = 72.57° (Bacon and Titterton, Zeitschrift für Kristallographie, 1975; COD 9008253). The relaxed volume is 0.5% smaller. In the measured cell, the relaxed fractional coordinates put every atom within 0.18 Å of its measured place."], "notes_on_the_results": {"notes": ["Relaxed CuSO₄·5H₂O: space group P-1, 42 atoms in the primitive cell, 8.68 Å³ per atom, 2.27 g/cm³", "Neighbours: Cu1 and Cu2 have 6 O (4 at 1.93 to 1.99 and 2 at 2.50 to 2.59 Å). H1, H5, H6 and H9 have 1 O at 0.98 to 0.99 Å, and face 1 O at 1.77 to 1.91 Å (O–H···O 150 to 167°). H2, H3, H4, H7, H8 and H10 have 1 O at 0.99 to 1.00 Å, and face 1 O at 1.65 to 1.73 Å (O–H···O 168 to 176°). S has 4 O (1 at 1.49, 2 at 1.50 and 1 at 1.52 Å). O1, O2, O3 and O5 have 2 H at 0.98 to 1.00 Å (107 to 111° apart) and 1 Cu at 1.93 to 1.99 Å. O4 and O6 have 1 S at 1.49 to 1.50 Å and 1 Cu at 2.50 to 2.59 Å (S–O–Cu 127 to 136°). O7 and O9 have 1 S at 1.50 to 1.52 Å. O8 has 2 H at 0.98 and 0.99 Å (106° apart).", "The strongest bonds, judged by their lengths, form separate CuH₈S₂O₁₂, CuO₄H₈ and H₂O groups, and the shortest contact between those is H–O at 1.65 Å. Between atoms other than H it is Cu–O at 2.59 Å.", "DFT ends in this structure both from the starting structure and from a learned potential's guess.", "Formation energy: −0.987 eV per atom, from fcc Cu (space group Fm-3m), H₂ molecules, orthorhombic S₈ (space group Fddd) and O₂ molecules.", "Magnetism: undecided, since the lowest states are too close to rank with confidence. One has opposed spins and no net moment, and the results here are for another, which is ferromagnetic, with a net moment of 1.00 μB per formula unit (μ₀M = 0.064 T). The moments within atomic spheres, whose radii are about 0.4 of each atom's shortest bond and so grow with it, are Cu1 0.70, Cu2 0.68, O2 0.03, O3 0.03 μB.", "No state is clearly lower than this one, of those found from 13 collinear starts. On the structure relaxed from parallel spins, rougher runs with fewer k-points give the states these energies in meV per Cu, by the share of pairs that are opposed: none of Cu1–Cu2 at 5.61 Å, all of Cu1–Cu1 at 5.99 Å and all at 6.02 Å, −0.7; half of Cu1–Cu2 at 5.61 Å, all of Cu1–Cu1 at 5.99 Å and all at 6.02 Å, −0.7; all of Cu1–Cu2 at 5.61 Å, all of Cu1–Cu1 at 5.99 Å and all at 6.02 Å, −0.7; parallel, 0. With the full k-points, and relaxed only where that promised a gain, the best other state lies 0.7 meV per Cu lower. That is within these runs' error, and here parallel spins are shown. In the rougher runs, an opposed order at 0.0 meV per Cu has a gap in revPBE+D3 that is 0.06 eV wider than parallel spins'. The list leaves out further states, from −0.6 up.", "Band gap (revPBE+D3): 0.95 eV, indirect, from the zone-boundary point k = (0, 0.5, 0.5) to the zone-boundary point k = (0.5, 0, 0.5). Both edges belong to the minority spin. The least direct gap within one spin is 0.97 eV, at the zone-boundary point k = (0.5, 0, 0). Here k is in the reciprocal axes of the conventional cell."]}, "run_times": {"this_calculation": ["The learned potential PET-MAD, first guess at the structure, which DFT may not use (42 atoms): 33 s on 4 vCPUs (AMD EPYC).", "revPBE+D3 single point, 21 runs: from 3 s (42 atoms, 36 k-points, light settings) to 41 s (42 atoms, 144 k-points, spin-polarised) on 16 vCPUs, summing to 4.5 min.", "revPBE+D3 relaxation, 5 runs (spin-polarised): from 14 s (42 atoms, 32 k-points, 5 steps) to 32 s (84 atoms, 60 k-points, 2 steps) on 16 vCPUs (AMD EPYC), summing to 1.9 min.", "revPBE+D3 single point with band energies, 2 runs (42 atoms, 120 k-points, spin-polarised): 32 s (bands at 191 k-points) and 82 s (bands at 51 k-points) on 16 vCPUs.", "s-dftd3, D3 dispersion energies at several volumes (42 atoms): 1 s on 4 vCPUs (AMD EPYC).", "Together these used 2.2 vCPU-hours."]}}